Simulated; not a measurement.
{"formula": "RhPtSb2", "space_group": "P-3m1", "property": "electric field gradients and quadrupole couplings", "method": {"name": "r²SCAN", "program": "dft", "known_error": "These runs use's own PAW data, which differ from the ground state's."}, "notes": ["The gradients are for atoms at rest. Vzz is the tensor's principal value of largest size. A coupling is the size of eQVzz/h, for the isotope's tabulated quadrupole moment Q (Stone, IAEA, INDC(NDS)-0833, 2021).", "Spin–orbit coupling is left out, which can move the gradients at and beside Pt and Sb. In our tests it moved some heavy elements' by next to nothing, and Bi's in Bi₂Se₃ by over half.", "We haven't compared a gradient at Pt with measurement, so the known error doesn't cover it."], "caution": "Some of these results are doubtful; see the notes after them.", "structure": {"cell": {"a": 4.073, "c": 5.548}, "sites": [["Rh", "1a", 0, 0, 0], ["Pt", "1b", 0, 0, 0.5], ["Sb", "2d", "1/3", "2/3", 0.2408]], "relaxed_in": "r²SCAN", "starting_structure": "a guess, made by putting other elements into another crystal's structure, and relaxing or resizing it with learned potentials"}, "values": {"sites": {"Rh": {"Vzz_1e21_V_per_m2": -1.65, "asymmetry": 0.0}, "Pt": {"Vzz_1e21_V_per_m2": -11.3, "asymmetry": 0.0, "Vzz_axis": "along c (towards a neighbouring Rh)"}, "Sb": {"Vzz_1e21_V_per_m2": 7.09, "asymmetry": 0.0, "isotope": "121Sb", "quadrupole_coupling_size_MHz": 93.1, "highest_NQR_line_MHz": 27.9}}}, "ground_state": {"method": "r²SCAN", "program": "dft", "energy_above_hull_meV_per_atom": 2, "magnetic_order": "none"}, "notes_on_the_results": {"notes": ["By Löwdin's projections in the DFT code, Pt's d orbitals hold 9.04 electrons, and dxy + dx²−y² − (dxz + dyz)/2 − dz² is +0.05, with z along the axis of Vzz. These counts move charge from anions to cations, so they compare only between sites with like neighbours, and to about 0.03 electron. A positive imbalance makes Vzz more positive, but uneven p orbitals, which aren't counted, often outweigh it.", "The gradient at Pt is what is left of large parts that cancel.", "At Rh and Sb, a coarser mesh of k-points may change the gradient by up to a quarter, or by 0.04 × 10²¹ V/m² where it is small."]}, "run_times": {"this_property": ["r²SCAN single point with electric field gradients (4 atoms, 15,360 k-points): 2.7 min on 4 vCPUs (Intel Xeon).", "r²SCAN single point with electric field gradients on a coarser k-mesh as a check (4 atoms, 6,000 k-points): 66 s on 4 vCPUs (Intel Xeon).", "r²SCAN single point (4 atoms, 3,072 k-points): 23 s on 4 vCPUs (AMD EPYC).", "Together these used 17 vCPU-minutes."]}}